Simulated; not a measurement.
{"formula": "GeSe", "space_group": "P6_3mc", "property": "Seebeck coefficient against doping and temperature", "of": {"carriers": "electrons"}, "method": {"name": "Boltzmann equation at a constant relaxation time, on HSE06's bands with spin–orbit coupling, as our own script fitted them to its levels and r²SCAN's", "program": "The DFT code and BoltzTraP2 26.3.1", "known_error": "In our tests on five undoped semimetals at 300 K, it had the wrong sign in two, and missed the measured coefficients by 8 to 79 μV/K, while it gave another, Fe₂VAl, a false gap of about 1 eV. In later tests with the DFT code on ScAs and WSi₂, whose bands overlap by over 1 eV, it had the right signs, and missed their small coefficients by up to 7 μV/K. In our tests on 16 doped crystals with gaps under 1 eV in r²SCAN, it missed 66 measured coefficients by 20 μV/K in the median, and nine in ten by under 70. Our checks add no k-points between the lines that a note describes, so a value can occasionally be off by several times what they show, above all where many bands cross near an edge, as in a supercell."}, "notes": ["Each mass is that of one parabolic band with as many electrons and the same conductivity or Seebeck coefficient. Those are of the electrons alone, and count the undoped crystal's own among them.", "The values without an axis are for grains of all orientations side by side.", "While one sign of carrier conducts, the coefficient depends on how the relaxation time changes with energy, and not on its length. The second set of values has scattering in proportion to the density of states, which in doped crystals missed measurements by more, nearly always falling short, and sometimes had the wrong sign.", "Doping only moves the Fermi level in the static crystal's bands, which is crude at 10²¹ per cm³. Phonon drag and polarons are left out, and whether the crystal can be so doped or so heated isn't calculated."], "caution": "Some of these results are doubtful; see the notes after them.", "structure": {"cell": {"a": 3.753, "c": 15.551}, "sites": [["Ge", "2a", 0, 0, 0], ["Ge", "2b", "1/3", "2/3", 0.1247], ["Se", "2b", "1/3", "2/3", 0.414], ["Se", "2b", "1/3", "2/3", 0.7108]], "relaxed_in": "r²SCAN+rVV10", "starting_structure": "a calculated one from the Open Quantum Materials Database"}, "values": {"net_doping_per_cm3": [1e+18, 1e+19, 1e+20, 1e+21], "seebeck_coefficient_microvolt_per_K": {"300 K": [-408, -319, -137, -45], "600 K": [-131, -239, -216, -83], "900 K": [-101, -138, -238, -114]}, "seebeck_coefficient_with_scattering_by_density_of_states_microvolt_per_K": {"300 K": [-265, -284, -108, -15], "600 K": [78, -48, -159, -35], "900 K": [87, 62, -117, -56]}, "seebeck_coefficient_by_axis_microvolt_per_K": {"a": {"300 K": [-442, -322, -139, -50], "600 K": [-182, -272, -222, -89], "900 K": [-140, -175, -252, -119]}, "c": {"300 K": [-292, -311, -129, -6], "600 K": [14, -117, -187, -33], "900 K": [26, -6, -168, -72]}}, "conductivity_over_relaxation_time_1e18_per_ohm_m_s": {"300 K": [0.12, 0.93, 9.1, 77], "600 K": [1.2, 1.6, 8.7, 75], "900 K": [3.9, 4.1, 9.1, 71]}, "conductivity_over_relaxation_time_by_axis_1e18_per_ohm_m_s": {"a": {"300 K": [0.14, 1.1, 11, 100], "600 K": [1.4, 1.9, 11, 100], "900 K": [4.5, 4.8, 11, 96]}, "c": {"300 K": [0.081, 0.55, 5.1, 26], "600 K": [0.97, 1.0, 4.5, 24], "900 K": [2.7, 2.7, 4.3, 22]}}, "undoped_seebeck_coefficient_microvolt_per_K": {"300 K": -172, "600 K": -114, "900 K": -97}, "undoped_seebeck_coefficient_with_scattering_by_density_of_states_microvolt_per_K": {"300 K": 84, "600 K": 91, "900 K": 90}, "undoped_seebeck_coefficient_by_axis_microvolt_per_K": {"a": {"300 K": -277, "600 K": -167, "900 K": -135}, "c": {"300 K": 63, "600 K": 29, "900 K": 30}}, "undoped_conductivity_over_relaxation_time_1e18_per_ohm_m_s": {"300 K": 0.071, "600 K": 1.2, "900 K": 3.9}, "undoped_conductivity_over_relaxation_time_by_axis_1e18_per_ohm_m_s": {"a": {"300 K": 0.073, "600 K": 1.4, "900 K": 4.5}, "c": {"300 K": 0.065, "600 K": 0.98, "900 K": 2.8}}, "undoped_carriers_of_each_sign_per_cm3": {"300 K": 4.7e+17, "600 K": 8.3e+18, "900 K": 2.7e+19}, "fermi_level_above_the_conduction_band_bottom_eV": {"300 K": [-0.09, -0.03, 0.05, 0.27], "600 K": [-0.12, -0.1, 0.02, 0.25], "900 K": [-0.15, -0.13, -0.03, 0.23]}, "conductivity_mass_in_electron_masses": {"300 K": [0.3, 0.3, 0.31, 0.37], "600 K": [0.32, 0.32, 0.33, 0.38], "900 K": [0.34, 0.34, 0.35, 0.4]}, "seebeck_mass_in_electron_masses": {"300 K": [1.2, 1.2, 1.2, 1.5], "600 K": [1.2, 1.2, 1.2, 1.4], "900 K": [1.3, 1.3, 1.3, 1.4]}, "highest_power_factor_over_relaxation_time_1e10_W_per_m_K2_s": {"300 K": 17, "600 K": 53, "900 K": 94}, "doping_at_that_power_factor_per_cm3": {"300 K": 9e+19, "600 K": 7e+20, "900 K": 7e+20}, "seebeck_coefficient_at_that_power_factor_microvolt_per_K": {"300 K": -145, "600 K": -99, "900 K": -132}, "with_a_coefficient_of_at_least_100_microvolt_per_K": {"highest_power_factor_over_relaxation_time_1e10_W_per_m_K2_s": {"600 K": 53}, "doping_at_that_power_factor_per_cm3": {"600 K": 7e+20}, "seebeck_coefficient_at_that_power_factor_microvolt_per_K": {"600 K": -101}}, "gap_of_these_bands_eV": 0.21}, "ground_state": {"method": "r²SCAN+rVV10", "program": "dft", "energy_above_hull_meV_per_atom": 0, "magnetic_order": "none"}, "notes_on_the_results": {"notes": ["The bands are r²SCAN's, corrected by a fit to HSE06's own levels at 40 k-points. Near the edges the fit misses a point that is left out of it by about 2 meV, on average.", "The bands have a gap of 0.21 eV, against a gap of 0.09 eV in r²SCAN with spin–orbit coupling.", "The sums count the calculated bands' states within 1.2 eV of the band edges, with BoltzTraP2's limit on the Fermi function's argument (fd._FD_XMAX) set to 60. For the second set, our script finds the mean squared velocity at each energy in bins of 0.005 meV, on up to eight randomly shifted k-meshes.", "BoltzTraP2 interpolated the bands from 272 k-points that symmetry leaves distinct, and misses further points near the edges by about 1 meV. The crystal's lattice planes lie up to 15.6 Å apart, so each k-point near a band edge was put on a line of 12 across the zone, at right angles to those planes. As a check, the sums were repeated with lines of half as many, and with a Fourier series that is smoother from one line to the next, and on a coarser mesh of the interpolated bands, each time with other random shifts. That changes the given tables of Seebeck coefficients and conductivities by 3% or less, with a coefficient's size taken as at least 86 μV/K and at most 500.", "The undoped crystal's own electrons and holes change the coefficient by 10 μV/K or more up to 10¹⁸ per cm³ at 300 K, up to 10¹⁹ at 600 K and up to 10²⁰ at 900 K, and the second set's often at heavier doping and lower temperature too. Those values hang on the gap, and on giving electrons and holes the same relaxation time.", "The undoped values hang on the gap, and the coefficient above all on the assumption that electrons and holes have the same relaxation time. At 300, 600 and 900 K the two sets disagree even in its sign, so the bands alone don't settle it.", "The highest power factor is sought among the dopings of 10¹⁷ to 10²¹ per cm³ that give the coefficient the carriers' own sign, and leave the Fermi level within 0.5 eV of the gap. At 600 K its coefficient is under 100 μV/K in size, so the carriers' own conduction of heat would leave a poor thermoelectric.", "The remaining notes are on the crystal's structure and ground state.", "In r²SCAN+rVV10, a gap as narrow as this crystal's is often half the real one, or less."]}, "run_times": {"this_property": ["r²SCAN single point, 2 runs (8 atoms): 5 s (72 k-points) and 11 s (300 k-points) on 4 vCPUs.", "r²SCAN single point with band energies, 3 runs (8 atoms, 128 k-points): from 6 s (bands at 13 k-points) to 20 s (bands at 78 k-points) on 4 vCPUs (AMD EPYC), summing to 37 s.", "r²SCAN+SOC single point with band energies, 4 runs (8 atoms, 128 k-points): from 12 s (bands at 10 k-points) to 34 s (bands at 94 k-points) on 16 vCPUs (AMD EPYC), summing to 93 s.", "Gaussian-process model of a hybrid's correction to the bands, 3 runs: 1 to 2 s each on 4 vCPUs (AMD EPYC), summing to 5 s.", "HSE06+SOC single point with band energies, 3 runs (8 atoms, 50 k-points, light settings): from 3.8 min to 4.2 min (both of those: bands at 9 k-points) on 16 vCPUs (AMD EPYC), summing to 12 min.", "r²SCAN+SOC single point with band energies (8 atoms, 128 k-points, bands at 109 k-points): 92 s on 16 vCPUs (Intel Xeon).", "BoltzTraP2, band interpolation and Boltzmann transport, 4 runs (8 atoms, 12 bands): from 33 s (209 irreducible k-points) to 80 s (272 irreducible k-points) on 4 vCPUs (AMD EPYC), summing to 3.0 min.", "Together these used 4.3 vCPU-hours."]}}